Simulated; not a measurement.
{"material": "amorphous Nb₀.₈Hf₀.₂O₂.₄ on InAs", "family": "amorphous insulators on silicon, germanium and other cubic channels", "design": {"channel": "InAs", "host": "Nb", "guest": "Hf", "share": 0.2, "nitrogen": 0}, "what": "one periodic stack of amorphous Nb₀.₈Hf₀.₂O₂.₄ and InAs(001), with two interfaces", "formula": "Hf9In48Nb36As40O120", "method": "A stack is periodic, with two abrupt interfaces on InAs(001), and has no native oxide, interlayer, hydrogen or fixed charge. Both of the channel's faces end in In. The insulator has just enough extra anions to take the electrons of the faces' cut bonds. The insulator was melted and quenched between the faces by the learned potential PET-MAD, with every mass set to 25 u, under restraints that keep the channel whole, its back bonds free of anions, the anions apart and the film unpolarised. Then r²SCAN relaxed it for up to about eight steps at one k-point, with the channel's inner planes held, and lined up the two sides by the potentials at their atoms. The insulator's edges are medians over 6 cells of the glass alone, which PET-MAD quenched and r²SCAN relaxed. They are from PBE0 with 1/ε∞ of exact exchange, in one snapshot of PET-MAD's zero-point and 300 K vibrations. The channel's edges are HSE06's at r²SCAN's lattice, with the valence edge raised as spin–orbit coupling raises r²SCAN's. The code is our DFT code, but for the channel's lattice and spin–orbit shift and the glass's ε∞, which are VASP's.", "check_against_measurements": {"summary": "This method failed its check, against internal photoemission from one group on 12 channels and photoemission from seven groups on silicon. Between channels, a change in the insulator's conduction edge over the channel's valence edge was 0.68 eV off (root mean square), where 0.5 was allowed and predicting no change gives 0.70. A change of insulator was 0.69 eV off for electrons, against 0.64, and 0.87 for holes, against 0.92. Without silica, both were about twice as far off as predicting no change. Against internal photoemission, the conduction edges of insulators other than silica lay 0.5 eV too low on silicon, on average, and 0.5 eV too high on germanium. Barriers for holes were 0.7 eV too high on average, and Al₂O₃'s and HfO₂'s on silicon 0.9 to 2.3 eV too high. Nine of the alloy channels weren't compared, SiGe among them. The channel's gap, which the barrier for electrons subtracts, is unchecked, as are the density, the permittivity and the bonds.", "properties": {}}, "caveats": ["The potential feels no long-range field, and it sets where the ions near the interface end up, and so the interface's dipole. Melting eight pairs again in r²SCAN moved their mean barriers by up to 0.7 eV, and the standard errors leave that out.", "A stack has a gap if r²SCAN gives it over 0.3 eV at its one k-point. The others are averaged in, and the mean is unsound if they are the majority.", "By our own rule, a cell is partly crystallised if its cations' strongest Bragg peak is over half a perfect crystal's. Glassy ones have 0.15 to 0.4 of it, and some lie between.", "The hybrid's gaps of these glasses can miss those of real films by about 2 eV either way. Silica's is 9.9 eV against a measured 8.9 (Afanas'ev and Stesmans, 2000)."], "this_stack": {"electron_barrier_ev": 1.864, "hole_barrier_ev": 3.038, "r2scan_gap_at_one_k_point_ev": 1.264}, "mean_of_all_stacks": {"electron_barrier_ev": 2.033, "hole_barrier_ev": 2.87, "percent_with_a_gap": 100.0}, "partly_crystallised": false, "strongest_bragg_peak_of_the_cations": 0.223, "mean_atom_of_the_channel_faces": {"bonds_to_insulator_anions": 2.562, "bonds_to_insulator_cations": 0.125, "bonds_along_the_face": 0.0, "share_with_under_four_bonds": 0.0}, "largest_force_left_ev_angstrom": 0.23, "quench_ps": 13.8, "structure_from_learned_potential": {"lattice_angstrom": [[12.219, 0.0, 0.0], [0.0, 12.219, 0.0], [0.0, 0.0, 40.109]], "sites_fractional": [["In", 0.9639, 0.9702, 0.3754], ["In", 0.2427, 0.2938, 0.383], ["In", 0.0246, 0.5459, 0.3722], ["In", 0.262, 0.7451, 0.3763], ["In", 0.4698, 0.984, 0.3776], ["In", 0.7607, 0.2544, 0.3919], ["In", 0.4903, 0.4894, 0.3782], ["In", 0.7439, 0.7531, 0.3841], ["As", 0.118, 0.3855, 0.3385], ["As", 0.3678, 0.1433, 0.3466], ["As", 0.1257, 0.8739, 0.3432], ["As", 0.3858, 0.6238, 0.3379], ["As", 0.6351, 0.368, 0.3468], ["As", 0.8662, 0.1302, 0.3444], ["As", 0.6258, 0.8819, 0.3427], ["As", 0.8682, 0.6416, 0.34], ["In", 0.9959, 0.2452, 0.3044], ["In", 0.2524, 0.0071, 0.3062], ["In", 0.0031, 0.7546, 0.3028], ["In", 0.2535, 0.502, 0.3024], ["In", 0.504, 0.2502, 0.3062], ["In", 0.7497, 0.0031, 0.3044], ["In", 0.509, 0.7572, 0.3032], ["In", 0.75, 0.4988, 0.3054], ["As", 0.125, 0.125, 0.2666], ["As", 0.375, 0.375, 0.2666], ["As", 0.125, 0.625, 0.2666], ["As", 0.375, 0.875, 0.2666], ["As", 0.625, 0.125, 0.2666], ["As", 0.875, 0.375, 0.2666], ["As", 0.625, 0.625, 0.2666], ["As", 0.875, 0.875, 0.2666], ["In", 0.0, 0.0, 0.2285], ["In", 0.25, 0.25, 0.2285], ["In", 0.0, 0.5, 0.2285], ["In", 0.25, 0.75, 0.2285], ["In", 0.5, 0.0, 0.2285], ["In", 0.75, 0.25, 0.2285], ["In", 0.5, 0.5, 0.2285], ["In", 0.75, 0.75, 0.2285], ["As", 0.125, 0.375, 0.1904], ["As", 0.375, 0.125, 0.1904], ["As", 0.125, 0.875, 0.1904], ["As", 0.375, 0.625, 0.1904], ["As", 0.625, 0.375, 0.1904], ["As", 0.875, 0.125, 0.1904], ["As", 0.625, 0.875, 0.1904], ["As", 0.875, 0.625, 0.1904], ["In", 0.0, 0.25, 0.1523], ["In", 0.25, 0.0, 0.1523], ["In", 0.0, 0.75, 0.1523], ["In", 0.25, 0.5, 0.1523], ["In", 0.5, 0.25, 0.1523], ["In", 0.75, 0.0, 0.1523], ["In", 0.5, 0.75, 0.1523], ["In", 0.75, 0.5, 0.1523], ["As", 0.125, 0.125, 0.1142], ["As", 0.375, 0.375, 0.1142], ["As", 0.125, 0.625, 0.1142], ["As", 0.375, 0.875, 0.1142], ["As", 0.625, 0.125, 0.1142], ["As", 0.875, 0.375, 0.1142], ["As", 0.625, 0.625, 0.1142], ["As", 0.875, 0.875, 0.1142], ["In", 0.9985, 0.9982, 0.0744], ["In", 0.2503, 0.2473, 0.0784], ["In", 0.9884, 0.5083, 0.0784], ["In", 0.2482, 0.7566, 0.0766], ["In", 0.4921, 0.0076, 0.0753], ["In", 0.7494, 0.2507, 0.0744], ["In", 0.493, 0.5096, 0.0777], ["In", 0.7541, 0.7489, 0.0774], ["As", 0.1236, 0.3815, 0.0469], ["As", 0.3501, 0.1213, 0.0347], ["As", 0.1059, 0.8487, 0.0367], ["As", 0.3953, 0.6567, 0.0385], ["As", 0.6055, 0.3784, 0.0399], ["As", 0.8715, 0.1218, 0.0338], ["As", 0.647, 0.8976, 0.0439], ["As", 0.8499, 0.6074, 0.0382], ["In", 0.9942, 0.2688, 0.0058], ["In", 0.2053, 0.9903, 0.9989], ["In", 0.0025, 0.6778, 0.998], ["In", 0.2574, 0.5155, 0.0168], ["In", 0.4498, 0.2851, 0.0044], ["In", 0.7356, 0.0075, 0.9899], ["In", 0.5448, 0.7846, 0.9999], ["In", 0.6734, 0.5269, 0.9961], ["O", 0.0494, 0.232, 0.4653], ["O", 0.6633, 0.6418, 0.8434], ["O", 0.938, 0.416, 0.7371], ["O", 0.4269, 0.9338, 0.896], ["O", 0.4715, 0.869, 0.6536], ["O", 0.0753, 0.218, 0.83], ["O", 0.391, 0.3962, 0.8911], ["O", 0.4789, 0.1295, 0.7731], ["O", 0.9175, 0.5484, 0.7983], ["O", 0.488, 0.4107, 0.6216], ["O", 0.3251, 0.0375, 0.664], ["Nb", 0.0074, 0.918, 0.9337], ["Nb", 0.2459, 0.3274, 0.6942], ["O", 0.6761, 0.7826, 0.9095], ["O", 0.2974, 0.9777, 0.5288], ["Hf", 0.2357, 0.1738, 0.8364], ["Nb", 0.8632, 0.5847, 0.4516], ["Hf", 0.6553, 0.8026, 0.8594], ["Nb", 0.8645, 0.0338, 0.8622], ["Nb", 0.0037, 0.3681, 0.4411], ["O", 0.4482, 0.627, 0.6242], ["O", 0.5337, 0.2606, 0.5558], ["Nb", 0.438, 0.5139, 0.657], ["Nb", 0.2419, 0.4175, 0.8828], ["O", 0.7668, 0.9446, 0.4657], ["O", 0.5415, 0.3767, 0.4881], ["O", 0.7549, 0.5097, 0.7303], ["Nb", 0.4388, 0.5886, 0.8642], ["O", 0.3603, 0.6573, 0.4207], ["Nb", 0.8455, 0.4681, 0.9385], ["Nb", 0.5036, 0.2409, 0.5082], ["O", 0.1118, 0.8725, 0.9021], ["O", 0.3685, 0.2582, 0.7102], ["O", 0.535, 0.5383, 0.9623], ["O", 0.9949, 0.7914, 0.96], ["O", 0.5396, 0.0861, 0.7025], ["O", 0.3138, 0.7253, 0.7554], ["Hf", 0.5095, 0.2147, 0.7311], ["O", 0.6876, 0.1611, 0.9716], ["O", 0.1461, 0.3979, 0.4217], ["Nb", 0.4928, 0.3396, 0.8123], ["O", 0.9095, 0.0536, 0.8125], ["O", 0.2536, 0.7887, 0.635], ["O", 0.1141, 0.2571, 0.7067], ["O", 0.0514, 0.6903, 0.842], ["O", 0.4717, 0.7838, 0.9504], ["O", 0.5813, 0.1271, 0.4874], ["O", 0.3285, 0.9663, 0.9643], ["O", 0.3458, 0.413, 0.9852], ["O", 0.6326, 0.3129, 0.7202], ["O", 0.369, 0.8926, 0.797], ["O", 0.1819, 0.1581, 0.4093], ["O", 0.602, 0.251, 0.8336], ["O", 0.9726, 0.9036, 0.8508], ["Hf", 0.4173, 0.4469, 0.9401], ["O", 0.3898, 0.6471, 0.6862], ["O", 0.5034, 0.7292, 0.8771], ["O", 0.3626, 0.864, 0.3976], ["O", 0.3413, 0.9973, 0.7334], ["O", 0.3174, 0.2651, 0.5906], ["Nb", 0.2833, 0.7448, 0.8022], ["O", 0.6748, 0.4459, 0.7817], ["O", 0.8993, 0.7899, 0.9023], ["O", 0.5009, 0.3031, 0.9547], ["O", 0.927, 0.4438, 0.4737], ["O", 0.4594, 0.1645, 0.6258], ["O", 0.2464, 0.5272, 0.4692], ["O", 0.5727, 0.9513, 0.9746], ["O", 0.3736, 0.0623, 0.8363], ["O", 0.1481, 0.8517, 0.5493], ["Hf", 0.9059, 0.8831, 0.4537], ["O", 0.155, 0.8422, 0.807], ["Nb", 0.9495, 0.197, 0.8071], ["Nb", 0.722, 0.5346, 0.8702], ["O", 0.87, 0.8564, 0.4039], ["O", 0.9324, 0.0259, 0.904], ["Nb", 0.1298, 0.8883, 0.852], ["O", 0.5061, 0.0914, 0.9294], ["O", 0.2331, 0.042, 0.5977], ["O", 0.0051, 0.4523, 0.9193], ["O", 0.3562, 0.2866, 0.8225], ["O", 0.4836, 0.7907, 0.4735], ["O", 0.846, 0.1938, 0.8519], ["Nb", 0.0675, 0.3459, 0.7451], ["O", 0.1687, 0.0295, 0.8538], ["O", 0.2891, 0.5519, 0.8606], ["O", 0.5941, 0.7425, 0.4098], ["O", 0.2224, 0.2398, 0.6513], ["O", 0.7191, 0.154, 0.9009], ["Hf", 0.6412, 0.0332, 0.4508], ["O", 0.919, 0.2979, 0.4105], ["O", 0.2855, 0.8222, 0.8536], ["O", 0.9989, 0.0101, 0.4274], ["Hf", 0.8063, 0.7499, 0.9428], ["O", 0.1909, 0.6165, 0.799], ["O", 0.5503, 0.8977, 0.835], ["Nb", 0.4331, 0.6966, 0.7276], ["Nb", 0.6093, 0.1981, 0.9341], ["O", 0.0174, 0.9222, 0.4889], ["O", 0.5418, 0.4836, 0.6884], ["O", 0.4889, 0.4752, 0.8312], ["Nb", 0.6297, 0.4536, 0.4565], ["O", 0.7057, 0.3561, 0.4326], ["Nb", 0.4103, 0.9207, 0.8502], ["Nb", 0.3568, 0.0358, 0.7774], ["O", 0.1051, 0.4602, 0.8539], ["O", 0.8693, 0.5929, 0.8676], ["O", 0.159, 0.6195, 0.3971], ["O", 0.8002, 0.7815, 0.833], ["O", 0.4056, 0.5965, 0.9152], ["Hf", 0.5624, 0.6598, 0.9267], ["O", 0.8525, 0.3173, 0.7923], ["O", 0.2142, 0.7969, 0.4778], ["O", 0.8868, 0.6115, 0.9601], ["Nb", 0.9151, 0.7369, 0.8584], ["O", 0.9447, 0.4096, 0.9778], ["Nb", 0.8285, 0.4537, 0.7734], ["Nb", 0.3006, 0.1339, 0.6304], ["O", 0.2169, 0.2697, 0.8767], ["Nb", 0.3916, 0.7749, 0.6267], ["Nb", 0.7097, 0.2789, 0.8691], ["O", 0.3886, 0.8398, 0.5824], ["Nb", 0.2653, 0.9216, 0.5688], ["O", 0.3055, 0.4435, 0.6651], ["O", 0.3674, 0.2215, 0.5013], ["O", 0.7337, 0.4145, 0.8425], ["O", 0.7386, 0.4086, 0.9644], ["O", 0.2001, 0.4255, 0.7276], ["O", 0.4923, 0.356, 0.765], ["O", 0.1175, 0.2887, 0.9681], ["O", 0.0192, 0.2114, 0.7648], ["Nb", 0.1671, 0.9046, 0.5008], ["O", 0.2035, 0.033, 0.4713], ["O", 0.0942, 0.418, 0.7872], ["Nb", 0.4593, 0.2844, 0.5968], ["O", 0.4023, 0.6765, 0.8219], ["O", 0.4943, 0.8314, 0.7207], ["O", 0.6711, 0.6968, 0.9739], ["O", 0.5265, 0.5929, 0.7457], ["O", 0.6926, 0.1241, 0.4163], ["O", 0.7411, 0.9579, 0.864], ["Nb", 0.4562, 0.9425, 0.9432], ["O", 0.912, 0.7216, 0.4648], ["Nb", 0.1072, 0.1077, 0.445], ["O", 0.1255, 0.5616, 0.9836], ["O", 0.082, 0.0075, 0.9624], ["O", 0.7414, 0.5869, 0.9199], ["O", 0.9694, 0.5195, 0.4201], ["O", 0.5259, 0.9531, 0.4268], ["Nb", 0.6148, 0.4583, 0.736], ["Hf", 0.4416, 0.9665, 0.6938], ["O", 0.8012, 0.3892, 0.8995], ["O", 0.7799, 0.6177, 0.4159], ["O", 0.3491, 0.4188, 0.4019], ["O", 0.2377, 0.1204, 0.787], ["Nb", 0.0729, 0.5406, 0.8172], ["O", 0.6, 0.3152, 0.899], ["O", 0.2312, 0.4519, 0.9289], ["Nb", 0.0909, 0.4313, 0.9559], ["O", 0.5429, 0.5218, 0.4265], ["Nb", 0.4675, 0.7835, 0.4308], ["Nb", 0.2608, 0.5329, 0.4269], ["O", 0.7314, 0.5469, 0.4772], ["O", 0.8237, 0.9069, 0.9585], ["O", 0.5732, 0.5319, 0.8903]]}, "structure_after_r2scan": {"lattice_angstrom": [[12.219, 0.0, 0.0], [0.0, 12.219, 0.0], [0.0, 0.0, 40.109]], "sites_fractional": [["In", 0.9595, 0.9676, 0.376], ["In", 0.2492, 0.2909, 0.3841], ["In", 0.024, 0.537, 0.3721], ["In", 0.258, 0.7432, 0.3758], ["In", 0.4724, 0.9743, 0.3769], ["In", 0.7582, 0.2514, 0.3924], ["In", 0.4956, 0.5141, 0.3844], ["In", 0.7425, 0.7423, 0.3833], ["As", 0.1208, 0.3786, 0.3391], ["As", 0.3723, 0.1394, 0.3474], ["As", 0.1234, 0.876, 0.3435], ["As", 0.3833, 0.6219, 0.338], ["As", 0.6308, 0.3762, 0.3497], ["As", 0.8642, 0.1283, 0.3446], ["As", 0.6291, 0.8775, 0.3423], ["As", 0.8701, 0.6364, 0.3397], ["In", 0.9948, 0.2438, 0.3049], ["In", 0.253, 0.0075, 0.3066], ["In", 0.0029, 0.7543, 0.3032], ["In", 0.2516, 0.4997, 0.3029], ["In", 0.5065, 0.2538, 0.3076], ["In", 0.7493, 0.0025, 0.3042], ["In", 0.5068, 0.7547, 0.3037], ["In", 0.7474, 0.4957, 0.3061], ["As", 0.125, 0.125, 0.2666], ["As", 0.375, 0.375, 0.2666], ["As", 0.125, 0.625, 0.2666], ["As", 0.375, 0.875, 0.2666], ["As", 0.625, 0.125, 0.2666], ["As", 0.875, 0.375, 0.2666], ["As", 0.625, 0.625, 0.2666], ["As", 0.875, 0.875, 0.2666], ["In", 0.0, 0.0, 0.2285], ["In", 0.25, 0.25, 0.2285], ["In", 0.0, 0.5, 0.2285], ["In", 0.25, 0.75, 0.2285], ["In", 0.5, 0.0, 0.2285], ["In", 0.75, 0.25, 0.2285], ["In", 0.5, 0.5, 0.2285], ["In", 0.75, 0.75, 0.2285], ["As", 0.125, 0.375, 0.1904], ["As", 0.375, 0.125, 0.1904], ["As", 0.125, 0.875, 0.1904], ["As", 0.375, 0.625, 0.1904], ["As", 0.625, 0.375, 0.1904], ["As", 0.875, 0.125, 0.1904], ["As", 0.625, 0.875, 0.1904], ["As", 0.875, 0.625, 0.1904], ["In", 0.0, 0.25, 0.1523], ["In", 0.25, 0.0, 0.1523], ["In", 0.0, 0.75, 0.1523], ["In", 0.25, 0.5, 0.1523], ["In", 0.5, 0.25, 0.1523], ["In", 0.75, 0.0, 0.1523], ["In", 0.5, 0.75, 0.1523], ["In", 0.75, 0.5, 0.1523], ["As", 0.125, 0.125, 0.1142], ["As", 0.375, 0.375, 0.1142], ["As", 0.125, 0.625, 0.1142], ["As", 0.375, 0.875, 0.1142], ["As", 0.625, 0.125, 0.1142], ["As", 0.875, 0.375, 0.1142], ["As", 0.625, 0.625, 0.1142], ["As", 0.875, 0.875, 0.1142], ["In", 0.0019, 0.9958, 0.0739], ["In", 0.2543, 0.2426, 0.0778], ["In", 0.9902, 0.5072, 0.0781], ["In", 0.2491, 0.7555, 0.0756], ["In", 0.4953, 0.004, 0.0749], ["In", 0.7522, 0.2466, 0.0743], ["In", 0.4945, 0.5076, 0.0769], ["In", 0.7583, 0.745, 0.0761], ["As", 0.1258, 0.3782, 0.0469], ["As", 0.3519, 0.1127, 0.0335], ["As", 0.105, 0.8459, 0.0357], ["As", 0.3935, 0.6499, 0.0362], ["As", 0.6079, 0.3731, 0.0391], ["As", 0.871, 0.1168, 0.0324], ["As", 0.6473, 0.8917, 0.0416], ["As", 0.8509, 0.5994, 0.0359], ["In", 0.9922, 0.2713, 0.0067], ["In", 0.2117, 0.9795, 0.9961], ["In", 0.0049, 0.6619, 0.9947], ["In", 0.2588, 0.5045, 0.0136], ["In", 0.4533, 0.2755, 0.0044], ["In", 0.7445, 0.9898, 0.9876], ["In", 0.5454, 0.772, 0.998], ["In", 0.672, 0.5135, 0.9935], ["O", 0.0548, 0.2236, 0.4646], ["O", 0.6597, 0.629, 0.8395], ["O", 0.9206, 0.3952, 0.7413], ["O", 0.4321, 0.9201, 0.8919], ["O", 0.4808, 0.8422, 0.6466], ["O", 0.0821, 0.1961, 0.8228], ["O", 0.3944, 0.3601, 0.8912], ["O", 0.4829, 0.1101, 0.7656], ["O", 0.9105, 0.5157, 0.7999], ["O", 0.4598, 0.3817, 0.6198], ["O", 0.3193, 0.9912, 0.6606], ["Nb", 0.0201, 0.8962, 0.9332], ["Nb", 0.2324, 0.3036, 0.6901], ["O", 0.6716, 0.7695, 0.9073], ["O", 0.3024, 0.9564, 0.5298], ["Hf", 0.2458, 0.1572, 0.829], ["Nb", 0.8647, 0.5766, 0.4521], ["Hf", 0.6548, 0.7889, 0.8569], ["Nb", 0.8425, 0.0419, 0.8689], ["Nb", 0.0044, 0.3583, 0.4409], ["O", 0.4458, 0.6034, 0.6205], ["O", 0.5009, 0.225, 0.5545], ["Nb", 0.4234, 0.4924, 0.6539], ["Nb", 0.2497, 0.3901, 0.8791], ["O", 0.7776, 0.9379, 0.4664], ["O", 0.5686, 0.349, 0.4932], ["O", 0.7405, 0.49, 0.736], ["Nb", 0.4471, 0.5708, 0.8592], ["O", 0.3594, 0.6484, 0.4199], ["Nb", 0.8464, 0.4631, 0.9354], ["Nb", 0.4989, 0.2169, 0.5057], ["O", 0.1242, 0.8601, 0.8995], ["O", 0.3637, 0.2242, 0.6984], ["O", 0.536, 0.5175, 0.9588], ["O", 0.0443, 0.7772, 0.9596], ["O", 0.5412, 0.0595, 0.696], ["O", 0.3114, 0.7085, 0.7522], ["Hf", 0.5016, 0.1921, 0.722], ["O", 0.708, 0.1382, 0.9632], ["O", 0.1452, 0.3914, 0.4205], ["Nb", 0.5035, 0.3248, 0.8049], ["O", 0.8972, 0.0375, 0.8196], ["O", 0.2668, 0.7848, 0.6151], ["O", 0.073, 0.2918, 0.6956], ["O", 0.0406, 0.6601, 0.838], ["O", 0.4706, 0.7645, 0.9476], ["O", 0.572, 0.0988, 0.4855], ["O", 0.3454, 0.9542, 0.9642], ["O", 0.3468, 0.3968, 0.983], ["O", 0.6234, 0.294, 0.7116], ["O", 0.3724, 0.8738, 0.7936], ["O", 0.1906, 0.1521, 0.4101], ["O", 0.6126, 0.242, 0.829], ["O", 0.9876, 0.8774, 0.8484], ["Hf", 0.4174, 0.4254, 0.9375], ["O", 0.3718, 0.6228, 0.6829], ["O", 0.5046, 0.7114, 0.8752], ["O", 0.3656, 0.8563, 0.3976], ["O", 0.3486, 0.9675, 0.7284], ["O", 0.2902, 0.2318, 0.5927], ["Nb", 0.2832, 0.7249, 0.7995], ["O", 0.6498, 0.3961, 0.7796], ["O", 0.9094, 0.7765, 0.9031], ["O", 0.509, 0.2817, 0.9539], ["O", 0.928, 0.4335, 0.4736], ["O", 0.4418, 0.1329, 0.6247], ["O", 0.2321, 0.5259, 0.4685], ["O", 0.5884, 0.927, 0.968], ["O", 0.3846, 0.0493, 0.8299], ["O", 0.1624, 0.8141, 0.5445], ["Hf", 0.914, 0.8734, 0.4531], ["O", 0.158, 0.8171, 0.8058], ["Nb", 0.946, 0.1727, 0.8067], ["Nb", 0.7265, 0.5249, 0.8662], ["O", 0.8694, 0.8493, 0.4036], ["O", 0.9335, 0.0089, 0.9033], ["Nb", 0.1401, 0.8762, 0.8512], ["O", 0.5179, 0.0728, 0.9251], ["O", 0.2254, 0.005, 0.5957], ["O", 0.9966, 0.4323, 0.9163], ["O", 0.3677, 0.2692, 0.8168], ["O", 0.5148, 0.7608, 0.4681], ["O", 0.8607, 0.2044, 0.851], ["Nb", 0.0508, 0.318, 0.7422], ["O", 0.1845, 0.0162, 0.85], ["O", 0.3026, 0.5195, 0.8561], ["O", 0.5764, 0.6976, 0.3975], ["O", 0.1993, 0.1873, 0.6545], ["O", 0.732, 0.1364, 0.8924], ["Hf", 0.648, 0.016, 0.4496], ["O", 0.92, 0.2874, 0.4104], ["O", 0.2932, 0.8038, 0.8503], ["O", 0.0066, 0.0009, 0.4269], ["Hf", 0.7978, 0.7379, 0.9391], ["O", 0.1953, 0.5953, 0.7987], ["O", 0.5523, 0.8799, 0.8309], ["Nb", 0.425, 0.6722, 0.7233], ["Nb", 0.612, 0.1845, 0.9311], ["O", 0.0307, 0.9078, 0.4873], ["O", 0.529, 0.4649, 0.6836], ["O", 0.4956, 0.4555, 0.8263], ["Nb", 0.6365, 0.4413, 0.4609], ["O", 0.7129, 0.357, 0.4329], ["Nb", 0.413, 0.9079, 0.8458], ["Nb", 0.3642, 0.0136, 0.7716], ["O", 0.1114, 0.4356, 0.8508], ["O", 0.8645, 0.5892, 0.8695], ["O", 0.1553, 0.6172, 0.3968], ["O", 0.8013, 0.7672, 0.832], ["O", 0.4078, 0.5703, 0.9109], ["Hf", 0.5598, 0.6396, 0.9236], ["O", 0.8401, 0.2807, 0.7901], ["O", 0.2363, 0.7951, 0.472], ["O", 0.8901, 0.6077, 0.9552], ["Nb", 0.9206, 0.7324, 0.8567], ["O", 0.9455, 0.4095, 0.976], ["Nb", 0.8127, 0.4242, 0.7775], ["Nb", 0.2839, 0.0953, 0.6298], ["O", 0.2205, 0.2453, 0.8706], ["Nb", 0.4108, 0.7556, 0.616], ["Nb", 0.719, 0.2753, 0.8636], ["O", 0.4199, 0.821, 0.5737], ["Nb", 0.2701, 0.8832, 0.5683], ["O", 0.2866, 0.4235, 0.6649], ["O", 0.3684, 0.224, 0.4906], ["O", 0.7461, 0.4102, 0.835], ["O", 0.7428, 0.3979, 0.9612], ["O", 0.217, 0.3479, 0.7337], ["O", 0.4785, 0.3342, 0.7562], ["O", 0.1132, 0.2774, 0.9676], ["O", 0.0057, 0.1855, 0.7606], ["Nb", 0.1811, 0.89, 0.4985], ["O", 0.2109, 0.0288, 0.4728], ["O", 0.0882, 0.4043, 0.7821], ["Nb", 0.4335, 0.2523, 0.5958], ["O", 0.4071, 0.6583, 0.8188], ["O", 0.4962, 0.8004, 0.7142], ["O", 0.6681, 0.6815, 0.972], ["O", 0.5155, 0.5669, 0.7415], ["O", 0.6935, 0.1183, 0.4173], ["O", 0.7414, 0.936, 0.8661], ["Nb", 0.4644, 0.9225, 0.9395], ["O", 0.9186, 0.7126, 0.4644], ["Nb", 0.1152, 0.0992, 0.4452], ["O", 0.1286, 0.5447, 0.9796], ["O", 0.0919, 0.9981, 0.9589], ["O", 0.7343, 0.575, 0.918], ["O", 0.966, 0.5098, 0.4196], ["O", 0.5472, 0.9241, 0.4228], ["Nb", 0.602, 0.4302, 0.7332], ["Hf", 0.4472, 0.9374, 0.6882], ["O", 0.7928, 0.3857, 0.8945], ["O", 0.7771, 0.6151, 0.4178], ["O", 0.3501, 0.4204, 0.402], ["O", 0.2436, 0.0974, 0.7805], ["Nb", 0.073, 0.516, 0.8146], ["O", 0.6059, 0.2901, 0.8947], ["O", 0.2282, 0.429, 0.9246], ["Nb", 0.0903, 0.4162, 0.9524], ["O", 0.5344, 0.5061, 0.4351], ["Nb", 0.4745, 0.7633, 0.4269], ["Nb", 0.2539, 0.5278, 0.4264], ["O", 0.7371, 0.5398, 0.4797], ["O", 0.8447, 0.8813, 0.9598], ["O", 0.577, 0.5111, 0.8858]]}, "definitions": "The barrier for holes is the channel's valence edge less the insulator's, and that for electrons is the insulator's conduction edge less the channel's. By our own rule, the glass's valence edge passes over one filled level for every 20 anions, which in oxides usually puts it 0.2 to 0.7 eV under the highest, and with nitrogen can put it further. Its conduction edge passes over up to as many empty levels that are spread over fewer than ten atoms.", "run_times": ["r²SCAN and HSE06 on the channel's crystal in our DFT code (8 atoms): 52 s on 16 vCPUs (AMD EPYC).", "melt, quench and vibrations of the glass with PET-MAD, 6 runs (102 atoms): 2,470 to 2,648 s each on 4 vCPUs (AMD EPYC).", "r²SCAN relaxation of the glass in our DFT code, 6 runs (102 atoms): 309 to 752 s each on 16 vCPUs (AMD EPYC, Intel Xeon).", "levels of the glass in our DFT code, once with HSE06 and twice with dielectric-dependent PBE0, 6 runs (102 atoms): 361 to 757 s each on 16 vCPUs (AMD EPYC, Intel Xeon).", "melt and quench of the insulator on the channel with PET-MAD, 10 runs (253 atoms): 1,070 to 1,550 s each on 16 vCPUs (AMD EPYC).", "r²SCAN relaxation of the stack in our DFT code, 10 runs (253 atoms): 475 to 1,030 s each on 16 vCPUs (AMD EPYC, Intel Xeon)."]}